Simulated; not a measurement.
{"material": "amorphous Ta₅₉Si₃₁Sr₁₀ oxide", "family": "amorphous high-κ oxides", "design": {"base": "Ta", "second": "Sr", "second_percent": 10, "third": "Si", "third_percent": 31, "fourth": null, "fourth_percent": 0, "nitrogen": 0}, "nominal_atomic_percent": {"O": 68.7, "Si": 9.7, "Sr": 3.13, "Ta": 18.47}, "method": "The learned potential PET-MAD-S 1.6 cooled 6 melts of about 98 atoms (starting temperature 4200 to 4300 K) at 92 to 96 K/ps, with its pressure corrected to DFT's, to 45% of their starting temperature, and then to 300 K in a few ps. r²SCAN+rVV10 then relaxed each glass's atoms and volume at 0 K. Springs kept the hot anions from pairing. So fast a quench leaves more disorder than a real glass has, and the composition may really crystallise or unmix. VASP then calculated the cells in r²SCAN+rVV10 at one k-point, without spin. A cell counts as relaxed if no force is over 0.15 eV/Å. A learned potential proposes how the ions follow a strain or a field, and directions in which it slides are pinned. That can leave one cell's modulus a fifth too high. The moduli are Voigt's averages, an upper bound. Neighbours are counted within 1.32 times the cation's usual distance to its three nearest anions, and their means are over the cations. The mean bond length averages each kind of bond's median. The formation energy is from the elements' crystals and molecules, whose runs had their own cutoff and k-meshes, with no correction. The electrons' responses are plain r²SCAN's. The spectrum is of independent electrons on a finer mesh, with the empty bands raised by HSE06's shift. Tauc's line is fitted where α is 30,000 to 200,000 per cm, and no gap is given where it ends well below the cells' lowest transitions. The index is at 633 nm, from ε∞ in a finite field, with that spectrum's dispersion.", "check_against_measurements": {"summary": "Against measurements on dense films and bulk glasses of oxides and oxynitrides, this method's mean error, and its root-mean-square error in a change, were: density 1% low and 5% (45 cases); Young's modulus 18% low and 21% (29 cases); index 1% high and 3% (34 cases); dielectric constant κ 3% low and 37% (76 cases); Tauc gap 13% low and 23% (31 cases, and 1 with no value). Over amorphous materials of all sorts, they were 1% high and 2% for 50 bond lengths, and 1% high and 13% for 53 coordination numbers. No formation energy or thermal conductivity was compared.", "properties": {"density": {"bar": "met", "least_change_taken_as_resolved": "12%"}, "Young's modulus": {"bar": "missed, with an error in a change of 21% (23% among films), against a bar of 11% and 64% for predicting no change", "least_change_taken_as_resolved": "26%"}, "refractive index": {"bar": "missed, with an error in a change of 4.1% among films, against a bar of 3.5% and 19% for predicting no change", "least_change_taken_as_resolved": "7%"}, "dielectric constant κ": {"bar": "missed, with an error in a change of 37% (45% among films), against a bar of 15% and 90% for predicting no change", "least_change_taken_as_resolved": "57%"}, "Tauc gap": {"bar": "missed, with an error in a change of 23%, against a bar of 9% and 39% for predicting no change", "least_change_taken_as_resolved": "26%"}, "mean bond length": {"bar": "missed, with an error in a change of 2.7% among films, against a bar of 2% and 22% for predicting no change", "least_change_taken_as_resolved": "4%"}, "mean coordination number": {"bar": "missed, with an error in a change of 13% (15% among films), against a bar of 10% and 69% for predicting no change", "least_change_taken_as_resolved": "17%"}}}, "density_g_per_cm3": {"mean": 5.618, "standard_error": 0.091, "cells": 6}, "youngs_modulus_gpa": {"mean": 73.189, "standard_error": 3.369, "cells": 6}, "refractive_index": {"mean": 1.866, "standard_error": 0.007, "cells": 4}, "static_dielectric_constant": {"mean": 12.163, "standard_error": 0.647, "cells": 4}, "tauc_gap_ev": {"mean": 4.785, "standard_error": 0.101, "cells": 4}, "mean_coordination": {"mean": 5.18, "standard_error": 0.037, "cells": 6}, "mean_bond_length_angstrom": {"mean": 1.961, "standard_error": 0.011, "cells": 6}, "formation_energy_ev_per_atom": {"mean": -3.036, "standard_error": 0.007, "cells": 6}, "reuss_lower_bound_on_youngs_modulus_gpa": 59.511, "neighbours": {"O": {"Si": {"number": 0.567, "median_distance_angstrom": 1.622}, "Sr": {"number": 0.306, "median_distance_angstrom": 2.633}, "Ta": {"number": 1.485, "median_distance_angstrom": 1.953}}, "Si": {"O": {"number": 4.0, "median_distance_angstrom": 1.622}}, "Sr": {"O": {"number": 6.833, "median_distance_angstrom": 2.633}}, "Ta": {"O": {"number": 5.528, "median_distance_angstrom": 1.953}}}, "spectrum": {"note": "Near and below the gap it includes the defect states that so fast a quench leaves.", "photon_energy_ev": [3.8, 4.3, 4.8, 5.3, 5.8, 6.3, 6.8, 7.3, 7.8], "epsilon_2": [0.0, 0.0, 0.025, 0.403, 1.404, 2.802, 3.489, 3.811, 3.461]}, "notes_on_the_results": {"remarks": ["HSE06's highest filled and lowest empty levels at Γ, which may be a defect's, lie 4.48, 4.76, 4.70, 5.05 eV apart in the cells. It puts the six levels on each side of the gap 1.08 eV further apart, on average, than r²SCAN does.", "Tauc's line is fitted to the cells' mean r²SCAN spectrum of independent electrons, raised by that much, where α is 30,000 to 200,000 cm⁻¹. α first reaches 10,000 cm⁻¹ at 5.00 eV and 100,000 cm⁻¹ at 5.60 eV.", "The cells' own indices are 1.884, 1.871, 1.850, 1.858, and those cells' mean density is 5.719 g/cm³."]}, "run_times": ["melt and quench on the learned potential PET-MAD-S 1.6 (with VASP's single points, to correct its pressure), 6 runs (96 to 99 atoms): 4,209 to 9,632 s each on 4 vCPUs (AMD EPYC, Intel Xeon).", "r²SCAN+rVV10 relaxation in VASP, 6 runs (96 to 99 atoms): 446 to 1,590 s each on 16 vCPUs (AMD EPYC).", "r²SCAN response to a field in VASP, 4 runs (96 to 99 atoms): 1,288 to 2,613 s each on 16 vCPUs (AMD EPYC, Intel Xeon).", "r²SCAN response to a field in VASP (again, by damped steps, as the Born charges had missed their sum rule), 2 runs (96 to 99 atoms): 2,169 to 3,886 s each on 16 vCPUs (AMD EPYC, Intel Xeon).", "r²SCAN+rVV10 force constants in VASP, 4 runs (96 to 99 atoms): 541 to 961 s each on 16 vCPUs (AMD EPYC).", "r²SCAN+rVV10 elastic constants in VASP, 6 runs (96 to 99 atoms): 895 to 1,697 s each on 16 vCPUs (AMD EPYC, Intel Xeon).", "HSE06 levels in VASP, 4 runs (96 to 99 atoms): 265 to 303 s each on 16 vCPUs (AMD EPYC, Intel Xeon).", "r²SCAN optical spectrum in VASP, 4 runs (96 to 99 atoms): 664 to 1,062 s each on 16 vCPUs (AMD EPYC)."]}